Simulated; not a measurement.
{"formula": "La6In2ON", "space_group": "Fm-3m", "property": "relaxed structure and formation energy", "method": {"name": "r²SCAN+rVV10", "program": "dft", "known_error": "On compounds with a large volume per atom in our tests, it missed measured formation enthalpies by 0.06 eV per atom and volumes by 1.7% on average. Its competing phases and elements may have used one too. Put on one zero, their energies agreed within 0.13 meV per atom in nine of ten, but about one magnetic run in fifty ended in another state."}, "notes": ["A learned potential took the relaxation's first steps, and DFT finished it. No distortion of lower symmetry was looked for, except any that an order of spins or orbitals brings, so the crystal may be unstable against one.", "The hull is built from a list of measured and predicted phases of these elements, in the same method. Most of those were relaxed by a learned potential and then loosely by DFT, which in a few left the potential's cell as it was.", "The states at the Fermi level are averaged over about 0.1 eV.", "Our list of phases has no other structure of this formula, so none was compared."], "structure": {"cell": {"a": 10.176}, "sites": [["La", "24e", 0.252, 0, 0], ["In", "8c", 0.25, 0.25, 0.25], ["O", "4a", 0, 0, 0], ["N", "4b", 0.5, 0.5, 0.5]], "relaxed_in": "r²SCAN+rVV10", "before_relaxation": {"source": "a calculated one from the Open Quantum Materials Database", "space_group": "Fm-3m", "cell": {"a": 10.197}, "sites": [["La", "24e", 0.2524, 0, 0], ["In", "8c", 0.25, 0.25, 0.25], ["O", "4a", 0, 0, 0], ["N", "4b", 0.5, 0.5, 0.5]]}}, "values": {"formation_energy_eV_per_atom": -1.361, "energy_above_hull_meV_per_atom": 0, "cohesive_energy_eV_per_atom": 5.19, "band_gap_eV": 0.0, "states_at_fermi_level_per_eV_per_atom": 0.4, "unenhanced_sommerfeld_coefficient_mJ_per_K2_per_mol_of_atoms": 0.94, "density_g_per_cm3": 6.89, "volume_Å3_per_atom": 26.34, "magnetic_order": "none", "dimensions_of_bonding": 3, "is_polar": false, "nearest_neighbours_Å": {"La–N": 2.52, "La–O": 2.56, "La–In": 3.6}, "neighbours": {"La": "1 N at 2.52 Å, 1 O at 2.56 Å (N–La–O 180°), 8 La (4 at 3.57 and 4 at 3.63 Å) and 4 In at 3.60 Å", "In": "12 La at 3.60 Å [cuboctahedron]", "O": "6 La at 2.56 Å [OLa₆ octahedron]", "N": "6 La at 2.52 Å [NLa₆ octahedron]"}, "lowest_mixture_of_other_formulas": [{"formula": "La3InN", "space_group": "Pm-3m", "share_of_atoms": 0.5, "formation_energy_eV_per_atom": -1.064, "structure_is_from": "the Materials Project"}, {"formula": "La3InO", "space_group": "Pm-3m", "share_of_atoms": 0.5, "formation_energy_eV_per_atom": -1.626, "structure_is_by_analogy": true}], "energy_above_that_mixture_meV_per_atom": -16}, "notes_on_the_results": {"notes": ["The formation energy is relative to double hcp La, fcc In, O₂ molecules and N₂ molecules.", "The relaxed crystal is itself among the listed phases, one from OQMD.", "No lower state came from starting with parallel spins."]}, "run_times": {"relaxation_and_ground_state": ["The learned potential PET-MAD, first guess at the structure, which DFT may not use (10 atoms): 10 s on 4 vCPUs (AMD EPYC).", "r²SCAN+rVV10 single point, 5 runs (10 atoms): from 9 s (5×5×5 k-mesh, light settings) to 37 s (4×4×4 k-mesh, spin-polarised) on 4 vCPUs (AMD EPYC), summing to 95 s.", "r²SCAN+rVV10 relaxation (10 atoms, 6×6×6 k-mesh, 4 steps): 10 s on 16 vCPUs (AMD EPYC).", "r²SCAN+rVV10 single point with band energies (10 atoms, 6×6×6 k-mesh, bands at 47 k-points): 11 s on 16 vCPUs (AMD EPYC).", "Together these used 13 vCPU-minutes."]}}